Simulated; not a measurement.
{"formula": "Ti5Pd5Pt2", "space_group": "C2/m", "property": "electric field gradients and quadrupole couplings", "method": {"name": "r²SCAN", "program": "our DFT code", "known_error": "These runs use's own PAW data, which differ from the ground state's."}, "notes": ["The gradients are for atoms at rest. Vzz is the tensor's principal value of largest size. A coupling is the size of eQVzz/h, for the isotope's tabulated quadrupole moment Q (Stone, IAEA, INDC(NDS)-0833, 2021). A site's number counts its element's sites in the structure's order.", "Spin–orbit coupling is left out, which can move the gradients at and beside Pt. In our tests it moved some heavy elements' by next to nothing, and Bi's in Bi₂Se₃ by over half.", "We haven't compared a gradient at Pt with measurement, so the known error doesn't cover it."], "caution": "Some of these results are doubtful; see the notes after them.", "values": {"sites": {"Ti1": {"Vzz_1e21_V_per_m2": 2.08, "asymmetry": 0.1, "isotope": "49Ti", "quadrupole_coupling_size_MHz": 12.4, "highest_NQR_line_MHz": 2.66}, "Ti2": {"Vzz_1e21_V_per_m2": -1.06, "asymmetry": 0.26, "isotope": "49Ti", "quadrupole_coupling_size_MHz": 6.34, "highest_NQR_line_MHz": 1.35}, "Ti3": {"Vzz_1e21_V_per_m2": 1.67, "asymmetry": 0.73, "isotope": "49Ti", "quadrupole_coupling_size_MHz": 9.98, "highest_NQR_line_MHz": 2.02}, "Pd1": {"Vzz_1e21_V_per_m2": -5.88, "asymmetry": 0.81, "isotope": "105Pd", "quadrupole_coupling_size_MHz": 93.9, "highest_NQR_line_MHz": 25.6}, "Pd2": {"Vzz_1e21_V_per_m2": -4.23, "asymmetry": 0.83, "isotope": "105Pd", "quadrupole_coupling_size_MHz": 67.5, "highest_NQR_line_MHz": 18.4}, "Pd3": {"Vzz_1e21_V_per_m2": -5.67, "asymmetry": 0.75, "isotope": "105Pd", "quadrupole_coupling_size_MHz": 90.5, "highest_NQR_line_MHz": 24.9}, "Pt": {"Vzz_1e21_V_per_m2": 7.33, "asymmetry": 0.9, "Vzz_axis": "at 49° to its shortest bond (to Ti)"}}}, "structure": {"cell": {"a": 12.03, "b": 3.748, "c": 8.999, "beta": 114.44}, "sites": [["Ti", "2a", 0, 0, 0], ["Ti", "4i", 0.154, 0, 0.4843], ["Ti", "4i", 0.258, 0, 0.2359], ["Pd", "2d", 0, 0.5, 0.5], ["Pd", "4i", 0.3435, 0, 0.0016], ["Pd", "4i", 0.4068, 0, 0.7426], ["Pt", "4i", 0.0856, 0, 0.745]], "relaxed_in": "r²SCAN", "starting_structure": "a calculated one from the Alexandria database"}, "ground_state": {"method": "r²SCAN", "program": "our DFT code", "energy_above_hull_meV_per_atom": 100, "magnetic_order": "none"}, "notes_on_the_results": {"notes": ["By Löwdin's projections in our DFT code, Pt's d orbitals hold 8.98 electrons, and dxy + dx²−y² − (dxz + dyz)/2 − dz² is +0.05, with z along the axis of Vzz. These counts move charge from anions to cations, so they compare only between sites with like neighbours, and to about 0.03 electron. A positive imbalance makes Vzz more positive, but uneven p orbitals, which aren't counted, often outweigh it.", "The gradient at Pd1, Pd2, Pd3 and Pt is what is left of large parts that cancel. In our repeats of gradients over 0.3 × 10²¹ V/m² that passed our other checks, our DFT code's and VASP's sizes differed by over a quarter at 3 of 36 sites of Pd.", "At Ti1, Ti2, Ti3, Pd1, Pd2 and Pd3, a coarser mesh of k-points may change the gradient by up to a quarter, or by 0.04 × 10²¹ V/m² where it is small.", "Where the asymmetry is near 1, Vzz's sign and axis say little."]}, "run_times": {"this_property": ["Our DFT code, r²SCAN single point with electric field gradients (12 atoms, 1,152 k-points): 52 s on 16 vCPUs (Intel Xeon).", "Our DFT code, r²SCAN single point with electric field gradients on a coarser k-mesh as a check (12 atoms, 480 k-points): 1.9 min on 4 vCPUs (Intel Xeon).", "Our DFT code, r²SCAN single point (12 atoms, 480 k-points): 13 s on 16 vCPUs (AMD EPYC).", "Together these used 25 vCPU-minutes."]}}